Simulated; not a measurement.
{"formula": "CsHoS2", "space_group": "R-3m", "property": "dielectric response", "method": {"name": "r²SCAN perturbation theory for the field, and r²SCAN+rVV10 finite displacements for the vibrations, at 0 K", "program": "our DFT code", "known_error": "In our tests against measurements, in r²SCAN, electronic permittivities of main-group and closed-shell compounds were typically 4% too high (65 crystals), and static ones under 20 were 4% off (85, mostly measured at room temperature), but no tested crystal had 4f in the core without being an oxide."}, "notes": ["The indices and the reflectance, at normal incidence, hold well below the gap and above the vibrations, and the polarisability is by Clausius and Mossotti's relation. A single permittivity is a mean over directions, and the single index and the reflectance follow from the mean electronic permittivity. The principal indices are listed lowest first, and the birefringence is their spread.", "Tensors have x along a and y in the plane of a and b, and a Born tensor is that of the atom at its site's listed position, with a row for each direction of the field.", "The listed frequencies are harmonic, at Γ and transverse, with each degenerate set given once. Stability away from Γ wasn't calculated.", "The remaining notes are on the crystal's structure and ground state.", "Ho is calculated as trivalent, with its 4f electrons held in the core, so their moment and levels are left out. Its PAW file is pslibrary's, regenerated with an added f projector that was set by agreement with VASP.", "The gap in r²SCAN+rVV10 is usually too narrow, but the 4f levels that are left out, above all Pr's and Tb's, can really lie inside a wide gap, and make the real one narrower still."], "structure": {"cell": {"a": 4.032, "c": 24.042}, "sites": [["Cs", "3a", 0, 0, 0], ["Ho", "3b", 0, 0, 0.5], ["S", "6c", 0, 0, 0.2274]], "relaxed_in": "r²SCAN+rVV10", "starting_structure": "a calculated one from the Materials Project"}, "values": {"static_permittivity": 11.6, "electronic_permittivity": 4.67, "ionic_permittivity": 6.89, "refractive_index": 2.16, "principal_refractive_indices": [2.073, 2.203, 2.203], "birefringence": 0.13, "reflectance_below_the_gap": 0.135, "electronic_polarisability_Å3_per_formula_unit": 14.8, "static_permittivity_tensor": [[13.0, 0, 0], [0, 13.0, 0], [0, 0, 8.75]], "electronic_permittivity_tensor": [[4.85, 0, 0], [0, 4.85, 0], [0, 0, 4.3]], "born_charges_e": [{"site": "Cs", "mean": 1.45, "tensor": [[1.1, 0, 0], [0, 1.1, 0], [0, 0, 2.16]]}, {"site": "Ho", "mean": 3.51, "tensor": [[4.24, 0, 0], [0, 4.24, 0], [0, 0, 2.06]]}, {"site": "S", "mean": -2.48, "tensor": [[-2.67, 0, 0], [0, -2.67, 0], [0, 0, -2.11]]}], "infrared_active_frequencies_cm-1": [59, 108, 175, 238], "permittivity_that_each_adds": [0.06, 0.77, 5.34, 0.71], "other_optical_frequencies_cm-1": [217, 283], "highest_polar_longitudinal_frequency_cm-1": 295}, "ground_state": {"method": "r²SCAN+rVV10", "program": "our DFT code", "energy_above_hull_meV_per_atom": 0, "magnetic_order_without_4f_moments": "none"}, "notes_on_the_results": {"notes": ["Of the 6.89 that the ions add to the mean permittivity, 5.34 comes from the vibration at 175 cm⁻¹ (kinetic energy 78% S and 21% Ho), 0.77 from that at 108 cm⁻¹ (63% Cs, 25% Ho and 12% S) and 0.71 from that at 238 cm⁻¹ (71% S and 29% Ho). The polar vibrations' mean frequency, weighted by what each adds and taken over inverse squares, is 164 cm⁻¹. That leaves out those under 108 cm⁻¹, which together add only 0.06.", "The lowest optical vibration's kinetic energy is 62% Cs and 33% Ho, and the highest one's 100% S.", "The structure's symmetry forbids piezoelectricity."]}, "run_times": {"this_property": ["Our DFT code, r²SCAN+rVV10 finite-difference Γ-point phonons with their ground state (4 atoms, 100 k-points): 2.8 min on 4 vCPUs (AMD EPYC).", "Our DFT code, r²SCAN DFPT permittivity and Born charges with their ground state (4 atoms, 100 k-points, 240-point k-mesh for the field's response in a reduced basis, 1,400-point k-mesh for the sum of the electric susceptibility): 1.8 min on 4 vCPUs (AMD EPYC).", "Together these used 18 vCPU-minutes."]}}